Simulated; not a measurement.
{"formula": "AgInS2", "space_group": "Pna2_1", "property": "Bader charges", "method": {"name": "r²SCAN, with Bader's analysis of the density", "program": "our DFT code", "known_error": "In our tests on over 100 crystals, our DFT code's and VASP's mean charges of an element differed by 0.01 e in the median, and by about 0.3 e at most, in perchlorates, where our DFT code's match a calculation with all the electrons."}, "notes": ["A Bader charge is not an oxidation state: in a salt it's usually smaller, and in an alloy it also counts how the atoms share the space.", "Our own script averages the atoms' charges, and gives any maximum of the density on a bond between two like atoms of a non-metal or metalloid to those atoms.", "The remaining notes are on the crystal's structure and ground state.", "r²SCAN puts Cu's and Ag's filled d levels too high, so such a compound's gap is typically 0.6 to 1.1 eV too narrow, and can close."], "structure": {"cell": {"a": 7.049, "b": 8.299, "c": 6.743}, "sites": [["Ag", "4a", 0.0883, 0.1239, 0], ["In", "4a", 0.077, 0.6258, -0.0043], ["S", "4a", 0.0718, 0.6217, 0.3641], ["S", "4a", 0.0892, 0.1286, 0.3787]], "relaxed_in": "r²SCAN", "starting_structure": "a measured one from the Crystallography Open Database"}, "values": {"mean_charges_e": {"Ag": 0.44, "In": 1.35, "S": -0.89}, "mean_basin_volumes_Å3": {"Ag": 22.8, "In": 19.0, "S": 28.4}}, "ground_state": {"method": "r²SCAN", "program": "our DFT code", "energy_above_hull_meV_per_atom": 0, "magnetic_order": "none"}, "run_times": {"this_property": ["Our DFT code, r²SCAN single point with Bader charges (16 atoms, 96 k-points): 57 s on 4 vCPUs (Intel Xeon)."]}}